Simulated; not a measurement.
{"fragment": "ZnF", "formula": "ZnF", "face": "W(110)", "about": "Part of a network of reactions for the thermal atomic layer deposition of W on itself. The slab was cut from the crystal at rev-vdW-DF2's lattice (a = 3.172 Å), and is 6.7 Å thick, with its lowest 50% of atoms held. In rev-vdW-DF2's tests of this slab with Cl, CO and an adatom, a finer k-mesh than the energies' moved an energy of adsorption by up to 0.04 eV (2.1%), a wider cell (where the site was the same) by 0.010 eV (0.5%), and more held layers by 0.02 eV (0.8%), where the percentages are of those energies' mean size.", "method": "Plane-wave PAW DFT. rev-vdW-DF2 made the structures and vibrations, from starts that learned potentials proposed, and r²SCAN+rVV10, optB88-vdW and RPBE are single points on those structures. optB88-vdW is close kin to rev-vdW-DF2, so their agreement shows little, and RPBE has no dispersion, so it binds large fragments too weakly. A star marks what is adsorbed. Each fragment is alone in its cell on a clean face, where a film that grows is crowded and rough. Energies are electronic, with no zero-point energy unless they say so. The slab is W64, with its lowest 32 atoms held, in a cell of 1.14 nm² by 25 Å, with a dipole correction. Its k-mesh is 3×3 for structures and 3×3 for energies, which are extrapolated from a Gaussian smearing of 0.2 eV. Each energy had a search for lower electronic states. rev-vdW-DF2's also tested for a magnet, and the other methods have spin only where it found one. Free molecules and solids were relaxed in rev-vdW-DF2 too, in cells and meshes of their own, and each method has one cutoff for them and the slab. Atoms count as bonded within 1.22 times the sum of their covalent radii plus 0.1 Å, and hollows of different stacking aren't told apart. Wavenumbers are with the slab held still, so by the reduced mass the stretch of a bond to one of its atoms is too low, by up to about half where that atom is much the lighter.", "search": "The learned potential PET-MAD relaxed 40 starts, which were made by docking it at random sites. It then tried 16 changes to the lowest. Another learned potential relaxed 48 more starts. DFT relaxed 5 of the proposed structures.", "known_errors": ["Against 9 binding energies of H, O and small molecules on Ru, Rh and Ir, derived from measurements, the mean absolute error was 0.33 eV (29% of the mean size) in rev-vdW-DF2, 0.49 (43%) in r²SCAN+rVV10, 0.33 (29%) in optB88-vdW and 0.29 (25%) in RPBE. In rev-vdW-DF2, all of them were too strong. RPBE's error is mostly that of NH₃ and two alkanes, which it binds too weakly or not at all. In rev-vdW-DF2, 7 differences between them of over 0.2 eV (0.61 on average) were 25% off, and 100% had the right sign. So rev-vdW-DF2 missed our pass mark (0.2 eV and 25%, with differences under 50% off and 85% right in sign). Trends between faces are barely tested. No measured case had a halogen, a precursor or a large ligand, or was on Mo or a compound.", "In all 26 whole reactions that were checked against tabulated enthalpies (of metal halides, carbonyls and RuO₄), all four methods put the way from the gaseous precursor to the film too far uphill, by a mean 1.6 to 1.9 eV a molecule (47% to 57% of the mean size). Their spread doesn't show this error, and how it's shared among the steps is unknown.", "A random 75 early fragments were searched again, about three times as hard and from another seed. In rev-vdW-DF2 that found a state over 0.1 eV lower (3% of a mean formation energy) in 6 of them, by at most 0.8 eV. The larger ones among them had had about 50 to 65 starts on PET-MAD, where later ones have 112."], "first_starts_that_became_something_else_on_PET-MAD": {"Zn* + F*": 21}, "formation_energy_eV": {"reaction": "Zn(solid) + HF(g) → ZnF* + 0.5 H2(g)", "rev-vdW-DF2": -1.33, "r²SCAN+rVV10": -1.37, "optB88-vdW": -1.41, "RPBE": -1.07, "range": "0.34 eV, 26% of their mean size (0.08 eV without RPBE)", "signs": "agree"}, "in_rev-vdW-DF2": {"bonded": "Zn to 4 W; F to 1 W", "bonds_to_the_slab_Å": {"Zn1–W(s)": [2.53, 2.87, 3.15, 3.15], "F2–W(s)": [2.07]}, "own_bonds_Å": {"Zn1–F2": 2.08}, "bader_charge_e": -0.47, "bader_charges_e": {"Zn1": 0.25, "F2": -0.72}, "work_function_eV": {"clean": 5.02, "with_it": 4.84}, "d_band_centre_of_the_bonded_atoms_when_clean_eV": 0.0, "largest_move_of_a_slab_atom_Å": 0.13, "wavenumbers_cm-1": "12 80 96 161 232 394", "poses_and_their_eV_above_it_on_the_structures_mesh": [["Zn to 4 W; F to 1 W", 0.0], ["Zn to 3 W", 0.31]], "structure_Å": "Zn1 0.00 0.00 2.20; F2 -1.19 -1.70 2.19; W(s) -1.15 -1.63 0.12; W(s) -2.02 1.02 0.01; W(s) 1.64 -1.57 0.01; W(s) 0.74 1.04 0.01"}, "doubts": ["Some of these results are doubtful; see the notes after them."], "notes_on_the_results": {"doubts": ["In DFT 1 of its 5 starts didn't stay whole, and the lowest of those became Zn* + F*, so this minimum may be a high and short-lived one, whose energy is no guide to how strongly the face binds it."]}, "run_times": ["a search for a fragment's poses with the learned potential PET-MAD (66 atoms): 97 s on 16 vCPUs (Intel Xeon).", "relaxations with a learned potential, and not DFT (66 atoms): 4 s on one shared H100.", "rev-vdW-DF2 relaxation of a slab, 6 runs (64 to 66 atoms): 78 to 342 s each on 16 vCPUs (AMD EPYC, Intel Xeon).", "rev-vdW-DF2 single point on a slab, with a search for lower electronic states, 3 runs (64 to 66 atoms): 122 to 322 s each on 16 vCPUs (AMD EPYC, Intel Xeon).", "r²SCAN+rVV10 single point on a slab, with a search for lower electronic states, 2 runs (64 to 66 atoms): 150 to 151 s each on 16 vCPUs (AMD EPYC).", "optB88-vdW single point on a slab, with a search for lower electronic states, 2 runs (64 to 66 atoms): 45 to 58 s each on 16 vCPUs (AMD EPYC).", "RPBE single point on a slab, with a search for lower electronic states, 2 runs (64 to 66 atoms): 29 to 38 s each on 16 vCPUs (AMD EPYC).", "rev-vdW-DF2 force constants of an adsorbate by finite differences in the DFT code (66 atoms): 541 s on 16 vCPUs (Intel Xeon)."]}